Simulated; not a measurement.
{"formula": "Ga3AlAs4", "space_group": "P-43m", "property": "shifts of the vibrations at Γ with pressure", "method": {"name": "harmonic modes at Γ, from force constants by perturbation theory in r²SCAN, in cells with 2% less and more volume, with the shape and atoms relaxed", "program": "The DFT code, with our own scripts for the modes and their slopes", "known_error": "In our tests on 14 insulators without moments, half of 62 measured slopes, all under 10 cm⁻¹ per GPa, were met within 0.4, and nine in ten within 1.1."}, "notes": ["A Grüneisen parameter is −d ln ν/d ln V, and a slope is that times the frequency over the bulk modulus, both at zero pressure and 0 K.", "In our tests, two codes' Grüneisen parameters differed by up to 0.15 for lines above 170 cm⁻¹, and mostly by up to 0.4 for those from 90 to 150, and none under 90 was compared. For a line near 90 cm⁻¹ that pressure softens fast, they were −5.9 and −4.4.", "Polar modes are taken at their transverse frequencies.", "The remaining notes are on the crystal's structure and ground state.", "The gap in r²SCAN is typically 20 to 30% too narrow, by our tests."], "structure": {"cell": {"a": 5.671}, "sites": [["Ga", "3c", 0, 0.5, 0.5], ["Al", "1a", 0, 0, 0], ["As", "4e", 0.2498, 0.2498, 0.2498]], "relaxed_in": "r²SCAN", "starting_structure": "an ordered model of a disordered alloy, made by putting other elements into a structure from the Materials Project or the Crystallography Open Database and relaxing it with the learned potential PET-OMat"}, "values": {"highest_mode_slope_cm-1_per_GPa": 6.3, "highest_mode_gruneisen_parameter": 1.28, "least_gruneisen_parameter_of_modes_from_50_cm-1": -1.1, "modes": [{"frequency_cm-1": 81, "symmetry": "T1", "allowed_in": "neither Raman nor infrared", "gruneisen_parameter": -1.1, "slope_cm-1_per_GPa": -1.2, "kinetic_energy_and_motion": "Ga 57%, As 43%"}, {"frequency_cm-1": 95, "symmetry": "T2", "allowed_in": "Raman and infrared", "gruneisen_parameter": -1.0, "slope_cm-1_per_GPa": -1.3, "kinetic_energy_and_motion": "As 55%, Ga 31%"}, {"frequency_cm-1": 218, "symmetry": "E", "allowed_in": "Raman", "gruneisen_parameter": 1.21, "slope_cm-1_per_GPa": 3.6, "kinetic_energy_and_motion": "As 100%"}, {"frequency_cm-1": 225, "symmetry": "A1", "allowed_in": "Raman", "gruneisen_parameter": 1.13, "slope_cm-1_per_GPa": 3.5, "kinetic_energy_and_motion": "As 100%"}, {"frequency_cm-1": 241, "symmetry": "T2", "allowed_in": "Raman and infrared", "gruneisen_parameter": 1.28, "slope_cm-1_per_GPa": 4.2, "kinetic_energy_and_motion": "Ga 74%, As 26%; stretches Ga–As"}, {"frequency_cm-1": 246, "symmetry": "T1", "allowed_in": "neither Raman nor infrared", "gruneisen_parameter": 1.7, "slope_cm-1_per_GPa": 5.7, "kinetic_energy_and_motion": "As 57%, Ga 43%; stretches Ga–As"}, {"frequency_cm-1": 257, "symmetry": "T2", "allowed_in": "Raman and infrared", "gruneisen_parameter": 1.31, "slope_cm-1_per_GPa": 4.6, "kinetic_energy_and_motion": "Ga 54%, As 45%; stretches Ga–As"}, {"frequency_cm-1": 360, "symmetry": "T2", "allowed_in": "Raman and infrared", "gruneisen_parameter": 1.28, "slope_cm-1_per_GPa": 6.3, "kinetic_energy_and_motion": "Al 80%, As 18%; stretches Al–As"}], "bulk_modulus_GPa": 73}, "ground_state": {"method": "r²SCAN", "program": "dft", "energy_above_hull_meV_per_atom": 3, "magnetic_order": "none"}, "notes_on_the_results": {"notes": ["A separate calculation of its harmonic spectrum, by frozen waves, found no imaginary mode at its own wavevectors."]}, "run_times": {"this_property": ["r²SCAN relaxation in a fixed cell, 3 runs (8 atoms, 256 k-points): from 9 s to 11 s (both of those: 2 steps) on 4 vCPUs (AMD EPYC), summing to 30 s.", "r²SCAN DFPT Γ-point phonons with their ground state, 3 runs (8 atoms, 128 k-points): 16 to 22 s each on 16 vCPUs (AMD EPYC), summing to 57 s.", "Together these used 17 vCPU-minutes."]}}